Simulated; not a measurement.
{"formula": "ZnO", "space_group": "P6_3mc", "property": "point defect", "of": {"defect": "Re on Zn's site"}, "method": {"name": "r²SCAN supercell at one k-point, searched from several starting structures in PBEsol, relaxed in VASP, given its energies by single points in our DFT code, corrected for its size, and set against HSE06's band edges, with VASP's changes of energy in a larger supercell of 140 atoms", "program": "VASP 6.6.1 for the supercells' structures, with our DFT code for their energies, our DFT code for the band edges and the permittivity, and pydefect 0.10.1 for the correction", "known_error": "Twenty-nine levels of Ti to Cu, nearly all in tetrahedral semiconductors, were 0.2 eV from measured ones on average, but both in gaps of over 3.5 eV were 0.8 too high; formation energies were 0.5 eV off for Schottky and Frenkel pairs, nearly all in halides, and a like calculation of neutral oxygen vacancies was 0.8 eV off; those tests had no larger supercell and no 4d or 5d guest. All those tests but the oxygen vacancies' had VASP's energies for the supercells, and not our DFT code's. The cells weren't relaxed again in our DFT code, which would usually change the energies only slightly."}, "notes": ["Charges from +5 to −1 were calculated, in a supercell of 72 atoms whose images lie 9.7 Å apart. There, at one mean-value k-point, away from Γ, VASP relaxed 32 defect structures with PBEsol, and then, with r²SCAN, the best at each charge that the defect held. A relaxation stops, often at its first step in the second functional, once it is predicted to gain under 4 meV more in the first or 8 meV in the second, and that gain is counted. One that runs out of steps may have up to 50 meV left. The size correction (after Kumagai and Oba) uses a static permittivity of 8.8 to 9.7 by axis.", "Spin–orbit coupling is left out, though it is strong in the 5d shell of Re, so any level or spin that involves that shell is less sure.", "The remaining notes are on the crystal's structure and ground state.", "The gap of an oxide of Zn, Cd, In or tetravalent Sn in r²SCAN is often half the real one."], "caution": "Some of these results are doubtful; see the notes after them.", "structure": {"cell": {"a": 3.235, "c": 5.212}, "sites": [["Zn", "2b", "1/3", "2/3", 0], ["O", "2b", "1/3", "2/3", 0.3795]], "relaxed_in": "r²SCAN", "starting_structure": "a measured one from the Crystallography Open Database"}, "values": {"host_band_gap_eV": 2.53, "stable_charges": null, "transition_levels": [{"charges": "+4/+3", "above_valence_band_eV": 0.34, "below_conduction_band_eV": 2.18}, {"charges": "+3/+2", "above_valence_band_eV": null, "below_conduction_band_eV": null}, {"charges": "+2/+1", "above_valence_band_eV": null, "below_conduction_band_eV": null}], "formation_energy_with_fermi_level_at_valence_band_top_eV": {"+4": -3.43, "+3": -3.09, "+2": null, "+1": null}, "formation_energy_with_fermi_level_in_mid_gap_eV": 0.7, "growth_for_these_energies": {"favours_the_defect": "most", "chemical_potentials_from_elements_at_0_K_eV": {"Re": 0.0, "Zn": -0.81}, "in_equilibrium_with": ["elemental Re", "solid ReO₂ from the Materials Project"]}, "unpaired_electrons": {"+4": 1, "+3": 2, "+2": 1}}, "ground_state": {"method": "r²SCAN", "program": "our DFT code", "energy_above_hull_meV_per_atom": 0, "magnetic_order": "none"}, "notes_on_the_results": {"notes": ["Aligned by the mean electrostatic potential, HSE06's valence-band top lies 0.92 eV below r²SCAN's, and its conduction-band bottom 0.38 eV above r²SCAN's, whose gap is 1.23 eV with the supercell's settings. Unless it is said below, a deep level stays put while those edges move, so its depth changes by that edge's shift.", "The formation energies and levels are from single points in our DFT code with r²SCAN, at the same k-point, on the structures that VASP relaxed: the perfect cell's and the defect's at charges of +5, +4, +3, +2, +1 and −1. The elements' energies are our DFT code's too, as the chemical potentials are. The structures, the spins, the orbitals that decide which states count, the band masses, the changes in the larger supercell and the relaxation that follows a capture are VASP's. So are r²SCAN's own gap and band edges above.", "With r²SCAN, VASP also relaxed the states that are stable or nearly so in a larger supercell, of 140 atoms whose images lie 12.4 Å apart, and corrected them likewise. That changed their energies by −0.45 eV at +4, −0.20 eV at +3 and −0.12 eV at +2. The results include those changes, while the structures, the relaxation that follows a capture and the energy of any state that wasn't run there are the first cell's. Counting from the valence-band top, the first cell alone gave (+4/+3) at 0.10 eV; (+3/+2) at 2.04 eV; (+2/+1) not settled; (+1/0) not settled. Not all of that is settled. A still larger cell might move (+4/+3) and the formation energy by up to as much again, either way.", "Not every state passed its checks in the larger supercell: at a charge of +1, a filled level lies too near an empty one there to be sure that it holds its electrons. So that cell gives no settled energy at a charge of +1. Any figure for that charge is only rough, and takes its change from the nearest states that passed, as −0.12 eV at +1. That leaves the list of stable charges and the levels (+3/+2), (+2/+1) and (+1/0) unsettled.", "The structure changes from the first supercell to the larger, by about 0.3 Å at a charge of +4. So the energy at such a charge is that of the new form, while any structure that is described for it is the first cell's, which a larger crystal may not have.", "At so high a charge as +4 and +3, a cell of twice the volume isn't known to be more accurate than the first, so what rests on its change there is less sure.", "The level (+2/+1) isn't given: a further electron may well be held like the one before it, but this method can't show how deeply. It isn't known whether the defect can turn negative. It isn't clear whether one of its orbitals shifts with a band edge from r²SCAN to HSE06, which leaves its level (+3/+2) unsettled.", "At a charge of +3, with two unpaired electrons and 82% of the atoms' spin on one Re, it has 5 O at 1.87 to 2.10 Å, where Zn had 4 O at 1.97 Å, and lies 0.3 Å off the site, and one O atom has moved 0.8 Å towards the defect's site. At a charge of +2, with one unpaired electron and 76% of the atoms' spin on one Re, it has 5 O at 1.88 to 2.14 Å, where Zn had 4 O at 1.97 Å, and lies 0.3 Å off the site, and one O atom has moved 0.8 Å towards the defect's site. At a charge of +4, with one unpaired electron and 77% of the atoms' spin on one Re, it has 5 O at 1.79 to 2.11 Å, where Zn had 4 O at 1.97 Å, and lies 0.3 Å off the site, and one O atom has moved 0.9 Å towards the defect's site.", "At a charge of +1 it or the atoms near it can rearrange, but the best such structure that was found seems to miss being stable by 0.45 eV (which isn't settled) where it comes nearest: it has 4 O at 1.93 to 2.13 Å, where Zn had 4 O at 1.97 Å, and lies 0.4 Å off the site.", "At a charge of +2 the defect can capture a hole from the valence-band top, which frees 2.12 eV. Its luminescence isn't settled, since its level (+3/+2) turns on whether one of its orbitals moves with a band edge, which is in doubt, so these numbers are only for information. The atoms then move, by 0.8 amu^½ Å in mass-weighted distance, and give 0.27 eV to phonons, so the emission peaks at 1.84 eV. Of that relaxation, 0.19 eV is the correction for the cell's size, mostly for the ions' polarisation beyond it. The motion and its forces are only those within the cell. By the forces that set off that motion, the phonons' mean energy is 71 meV, and so the Huang–Rhys factor is 3.8. That makes the band 0.33 eV wide at half its height in the cold, and 0.35 eV at 300 K. The two states' parabolas cross 3.1 eV up, which is the classical barrier to capture without light. Any error in HSE06's gap passes into these energies.", "Where Re has a partly filled d or f shell, its levels are less sure, since r²SCAN misplaces such a shell. At a charge of +1 a state with two unpaired electrons lay lowest in PBEsol, but had some of its charge in a band. So the one that was kept, with no unpaired electrons, may be an excited state, and that charge more stable than it seems. Not every starting structure settled in the search for a distortion that traps an electron at a charge of +1, so a lower state at a charge of 0 may have been missed.", "This method gives each carrier all of its band edge's move from r²SCAN to HSE06, or none of it, though a carrier may really take a part. Carriers that several atoms near the defect share, or that spread widely only in the larger supercell, are given none, which may leave the calculated state too low at a charge of +5 and +4. Carriers in a wide orbital are given all of it, which raises the calculated state by 0.8 eV at a charge of −1, and may be too much. So the energy at a charge of +5 or −1 turns on that, and isn't settled.", "These further numbers aren't settled. By r²SCAN's own states, at +5, +4, +3, +2, +1 and −1, (+2/+1) lies 0.32 eV inside the conduction band.", "Whether a charge more negative than +1 is stable isn't known, since that turns on an energy that this method can't give.", "These numbers aren't settled, and are only for information. The charges that came out stable are +4, +3, +2, +1 and 0. With the Fermi level at the valence-band top, the formation energy came out at −2.68 eV at a charge of +5, −0.97 eV at +2, 1.42 eV or less at +1, 3.92 eV or less at 0 and 8.82 eV at −1. A bound isn't a run's energy, but that of the next charge with a weakly bound carrier added. Counted from the valence-band top, the runs put the level (+3/+2) at 2.12 eV.", "O₂ is taken as no richer than at 1000 K and 1 bar, and all else is at 0 K. With the Fermi level less than 1.03 eV above the valence-band top its energy is below zero, so it would form until it had pushed the Fermi level back.", "The size correction reaches 3.8 eV in the first supercell, so the energy at a charge of +4 and +3 is less sure. The level (+4/+3) lies inside r²SCAN's own valence band, and would leave the gap if it moved with that edge to HSE06's. Each charge's spin was chosen at a k-point that splits degenerate levels, and in PBEsol unless another came close there, so a higher one may be the true one. Only the nearest neighbours are listed, so longer bonds may be left out. HSE06 often makes so wide a gap too narrow, by a few tenths of an eV or, in the widest, by over 2 eV, so levels may lie further from one edge or both than is given, and one just inside the true gap may be missed. The edges' error also passes into the formation energies of charged states, and of those with a shallow or localised carrier."]}, "run_times": {"this_property": ["Our DFT code, r²SCAN single point, 8 runs: from 4 s (4 atoms, 245 k-points) to 70 s (72 atoms, 1 k-point, spin-polarised, charged cell) on 4 vCPUs (Intel Xeon), summing to 5.0 min.", "Our DFT code, HSE06 single point with band energies (4 atoms, 405 k-points, bands at 1 k-point): 16 s on 16 vCPUs (AMD EPYC).", "Our DFT code, r²SCAN single point with band energies (4 atoms, 486 k-points, bands at 4 k-points): 6 s on 4 vCPUs (Intel Xeon Platinum 8488C).", "Our DFT code, r²SCAN DFPT Γ-point phonons, permittivity and Born charges with their ground state (4 atoms, 600 k-points, further k-points of its own for the field's response): 44 s on 4 vCPUs (Intel Xeon).", "pydefect, finite-size charge corrections, 42 runs: 2 to 3 s each on 4 vCPUs (AMD EPYC), summing to 1.7 min.", "Its runs, timed or not, include those on the perfect crystal, and any on an element, but not those behind its hull of competing phases."]}}